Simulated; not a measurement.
{"property": "core-level binding energies and their shifts (XPS)", "surface": "Si(100)-(2×1), with one H on each dimer atom", "species": "Cl2 (chlorine), after a reaction on the surface. It is split into 2 × Cl (bonded to the surface's Si). Within the adsorbate 1 Cl–Cl bond opened. Within the slab 1 Si–Si bond opened.", "structure_from": "r²SCAN+rVV10 in our DFT code relaxed it, after a search with a learned potential. That search was for the whole adsorbate and met this product on the way, so other products may lie lower, and the barrier to it wasn't calculated. In that functional it lies at -3.66 eV from the clean slab and the free adsorbate.", "series": ["Core levels of the products of the adsorption of the halogens on Si(100)-(2×1), with one H on each dimer atom, changing the halogen", "Core levels of the products of the adsorption of chlorinating gases on Si(100)-(2×1), with one H on each dimer atom, changing the gas", "Core levels of the products of the adsorption of Cl2 on H-ended (100) faces, changing the semiconductor", "Core levels of the products of the adsorption of Cl2 on H-ended Si, changing the face", "Core levels of the products of the adsorption of Cl2 on the metals, nitrides and oxides that meet in selective deposition, changing the surface", "Core levels of the products of the adsorption of Cl2 on Si(100), changing how the surface is ended"], "slab": "The slab was cut from the bulk crystal, with 7 atomic layers and an H-capped back. The lowest 2 layers and their H are held. Here its cell has 56 Si, 24 H and 2 Cl in all, on 1.18 nm², which makes 0.85 of the added species per nm². This is the flat monohydride, whereas a wafer that was last cleaned in HF is rougher and richer in H.", "definition": "A binding energy is the energy that takes one electron out of that atom's core shell, with the other electrons relaxed and the nuclei held, as in the main line of an X-ray photoelectron spectrum (XPS). It counts from the clean face's vacuum level, with the substrate's own lines held where they are on the clean face, as spectra are aligned in practice. A measured spectrum counts from the sample's Fermi level, and so lies several eV lower, so it's the distances between the lines here, the substrate's included, that compare with one. A shift is this line less the other, so that a positive one is a higher binding energy. Its initial-state part is the change in the depth of the shell's Kohn–Sham level without a hole, and its final-state part is the rest, which is negative where the hole is better screened. Satellites, multiplets and vibrations are left out.", "method": "Plane-wave PAW DFT in VASP 6.6.1, in r²SCAN, HSE06 and PBEsol, all on that one structure, with a cutoff of 450 eV, real-space projectors, Gaussian smearing of 0.05 eV, a shifted 2×2 mesh, and the Coulomb kernel cut off across the vacuum. The PAW files are Si_GW, H and Cl_GW. Each energy is the difference of two self-consistent total energies, with and without the hole (ΔSCF). The hole is spherical and has no spin, and the rest of the core is frozen. The runs have no spin. The electron leaves the slab. Our own classical correction turns the thin slab, with a hole in every cell, into a thick solid with one hole. It treats the hole as a charge in a layered dielectric (after Komsa and Pasquarello, Phys. Rev. Lett. 110, 095505, 2013), whose permittivity is the slab's own answer to a field in r²SCAN. With a hole the bands' fillings are held, with few or no empty bands, so VASP's warnings of too few bands and of their order are expected. The energy is minimised until a step gains under 3 meV, or for at most 16 steps (twice, if those still gain over 30), in PBEsol from the ground state's orbitals, and then in each other functional from the last one's. That aims at the state which grows out of the ground state, though where the hole pulls an empty level down, electrons can drift into it. HSE06 took one point of that mesh, plus r²SCAN's change from there to the whole mesh. Charges are Bader's, from critic2, and count the hole's own. They're only a rough guide to a shift, since a hole makes its atom's basin swell, and the border between two atoms of one element moves easily. So a species' gain of Bader electrons overstates what the hole draws from the slab, most of all where its atom is bonded to the surface. A bond here is a distance within about 0.4 Å of the sum of two covalent radii.", "scale": "The calculation gives only differences, so each functional is made to match one measured line of each element, which no shift depends on: Cl 2p3/2 at 207.39 eV in HCl gas (as given by Beach, 1985); Si 2p3/2 at 107.1 eV in SiH4 gas (our estimate from the 107.3 eV that Ozaki et al., 2016 give for Si 2p, which we take for the doublet's centre).", "known_errors": "Our lab check was on bare and ended faces of Si, Ge, diamond and SiC, small organic molecules on Si and Ge, and bare III–V faces. r²SCAN missed 31 measured shifts between two lines of one element in one sample by 0.12 eV on average, or 25% of their mean size (HSE06 by 0.12 eV and PBEsol by 0.14 eV), and by 0.6 at most, and had the right sign in 24 of the 25 of 0.2 eV or more. It missed 6 distances between lines of unlike elements by 0.17 eV on average, or 0.06% (HSE06 by 0.16 eV and PBEsol by 0.24 eV), and by 0.3 at most. In a change of those from one species or surface to another it missed by 0.23 eV, or 25% of the changes' mean size. That met our own marks. On the molecules by which we chose the PAW files, r²SCAN's shifts differed on average from those of all-electron PySCF, whose whole core relaxes, by 0.09 eV for Cl (3%; 7 molecules; 0.03 eV in the final-state part alone) and 0.18 eV for Si (7%; 6 molecules; 0.11 eV in the final-state part alone). In tests on a few insulators and semiconductors, a line moved by 0.03 eV on average and 0.16 at most with the holes twice as far apart, at the same coverage (21 holes, in PBEsol); by 0.03 eV on average and 0.10 at most with a thicker slab (9 holes, in PBEsol); by 0.01 eV on average and 0.08 at most with a finer k-mesh (15 holes, in PBEsol); by 0.03 eV on average and 0.13 at most with a cutoff of 600 eV and exact projectors (9 holes, in r²SCAN). No shift of a surface species from a free molecule was checked against measurements, and such a one also has the error of the face's vacuum level. The lines are for this coverage, and include the field of the species in the other cells. In three PBEsol tests outside metals, a quarter of the coverage moved a line by 0.14 to 0.37 eV, or 14 to 27% of the species' change to the vacuum level. A line also depends on its structure: bonds 0.02 Å shorter moved one molecule's Hf 4f by 0.22 eV.", "substrate": {"about": "Its own lines are of a hole on one atom near the clean slab's middle, which is only 4 Å under its outermost atoms, moved by their initial-state shifts to the mean of that element's atoms there.", "binding_energy_eV": {"Si 2p3/2": {"r²SCAN": 103.85, "HSE06": 103.91, "PBEsol": 103.99}}, "standard_deviation_of_those_atoms'_levels_in_r²SCAN_eV": {"Si": 0.17}, "electronic_permittivity_in_the_slab's_middle_in_r²SCAN": 11.2, "change_of_the_vacuum_level_from_the_clean_face's_in_r²SCAN_eV": 0.34}, "lines": [{"line": "Cl 2p3/2", "atom": "Cl1", "which_is": "Cl, bonded to Si of the surface", "atoms_like_it_with_itself": 2, "bond_lengths_ang": {"surface Si": [2.08]}, "height_over_the_clean_face's_outermost_heavy_atom_ang": 1.5, "binding_energy_eV": {"r²SCAN": 203.91, "HSE06": 203.86, "PBEsol": 203.86}, "shifts": [{"from": "free Cl2's Cl bonded to Cl", "eV": {"r²SCAN": -4.01, "HSE06": -4.04, "PBEsol": -4.05}, "initial-state_part_in_r²SCAN_eV": -1.59, "final-state_part_in_r²SCAN_eV": -2.42}], "in_r²SCAN": {"bader_charge_without_and_with_the_hole_e": [-0.76, -0.02], "species'_gain_of_bader_electrons_with_the_hole": 0.23, "correction_for_the_hole's_images_already_included_eV": 2.57}}, {"line": "Si 2p3/2", "atom": "Si2", "which_is": "surface Si bonded to H and 2 Si, and to Cl of the species", "atoms_like_it_with_itself": 2, "bond_lengths_ang": {"H": [1.48], "Si": [2.34, 2.34], "species Cl": [2.08]}, "height_over_the_clean_face's_outermost_heavy_atom_ang": 0.0, "binding_energy_eV": {"r²SCAN": 104.94, "HSE06": 104.99, "PBEsol": 104.93}, "shifts": [{"from": "the substrate's own line", "eV": {"r²SCAN": 1.09, "HSE06": 1.07, "PBEsol": 0.94}, "initial-state_part_in_r²SCAN_eV": 0.57, "final-state_part_in_r²SCAN_eV": 0.52}], "in_r²SCAN": {"bader_charge_without_and_with_the_hole_e": [1.25, 0.17], "range_of_the_like_atoms'_initial-state_shifts_from_this_one_eV": [0.0, 0.14], "correction_for_the_hole's_images_already_included_eV": 2.38}}], "agreement_of_the_functionals": {"shifts_whose_sign_they_agree_on": 2, "shifts_whose_sign_they_disagree_on": 0, "their_mean_span": "0.10 eV, or 4% of the shifts' mean size"}, "clean_face's_top_atoms'_binding_energies_in_r²SCAN_eV": ["Si bonded to H and 3 Si, 0.0 Å deep: 104.12", "Si bonded to 4 Si, 1.2 Å deep: 103.87"], "structure": {"about": "In Å, with z along the outward normal. The atoms with lines are numbered, and the rest of the species and the slab's nearest atoms follow.", "cell_ang": [[10.872, 0.0, 0.0], [0.0, 10.872, 0.0], [0.0, 0.0, 21.0]], "atoms": ["Cl1 0.00 0.00 0.00", "Si2 1.02 -1.02 -1.49", "Cl 3.51 -3.51 0.52", "H 1.94 -1.94 -0.79", "Si 3.88 -3.88 -1.49", "Si 2.30 0.45 -2.77", "Si -0.45 -2.30 -2.77", "H 4.94 -4.94 -1.42", "H -2.03 2.03 -0.12"]}, "run_times": ["the ground state of a slab in VASP, in PBEsol and then r²SCAN, with its answer to a field (82 atoms): 335 s on 16 vCPUs (Intel Xeon).", "the ground state of a slab in VASP, in PBEsol and then r²SCAN and then HSE06 (82 atoms): 510 s on 16 vCPUs (AMD EPYC).", "a core hole of a slab in VASP, in PBEsol and then r²SCAN, 2 runs (82 atoms): 182 to 240 s each on 16 vCPUs (AMD EPYC).", "a core hole of a slab in VASP, in PBEsol and then r²SCAN and then HSE06, 2 runs (82 atoms): 293 to 376 s each on 16 vCPUs (AMD EPYC, Intel Xeon)."]}